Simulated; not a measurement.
{"material": "amorphous SiO₂/largely crystalline HfO₂ with an oxide layer of 75% V and 25% Mg", "family": "dipole layers between amorphous silica and largely crystalline hafnia", "design": {"dopant": "Mg", "codopant": "V", "share": 75}, "added_cations_1e14_per_cm2": {"Mg": 1.81, "V": 5.44}, "method": "Learned potentials made this structure. NEP89 quenched the two films, and PET-MAD relaxed them, and then, with every mass set to 25 u, melted the middle of the stack at 5000 K, held it at 3200 K for 4.5 ps, cooled it to 1400 K in 9 ps and then to 100 K, and relaxed it. r²SCAN at 500 eV (PAW, Γ point, dipole correction) then relaxed it for up to 12 steps, towards 0.12 eV/Å. Atoms tagged 0 stayed where the potentials put them, and those tagged 2 moved as one body. The undoped stacks' and crystalline oxides' values were calculated beforehand in the DFT code, with the same PAW files. A threshold shift is the vacuum step of a blank, which is the same stack with a layer of HfO₂, less this stack's.", "check_against_measurements": "This method missed its check: for six elements, differences between mean shifts were 0.32 V off, where 0.25 was allowed and predicting no change gives 0.44. That supports a large change's direction, and not its size. The other quantities are unchecked. No measured shift was compared for V.", "limits": "There is no silicon channel, gate metal or fixed charge, and the layer was put at the interface by hand. The potentials have no explicit long-range electrostatics. PET-MAD's energies favour large dipoles more than r²SCAN's do, so it probably exaggerates differences between layers. The slab's free faces can set its gap. The melt's height is fixed by an assumed volume for each oxide, which the added thickness mostly repeats.", "note": "This is one small glass. Its step scatters from glass to glass by 0.6 to 1.2 V, depending on the layer, so only the mean of many is a prediction. A state's shares are as the DFT code divides it among the atoms, and another division would give other shares.", "zero_of_the_shifts": "The blank only adds HfO₂ to HfO₂, which should shift nothing, yet its vacuum step lies 0.26 ± 0.05 V from that of the stack with no layer, for an unknown cause. So the zero of these shifts is unsure by about that much, and those from the blank were mostly more negative than the measured ones. This layer's mean shift is negative from the blank and positive from the stack with no layer, so the calculation doesn't show which way it moves a threshold.", "threshold_shift_of_all_cells_V": {"mean": -0.154, "standard_error": 0.07, "cells": 122, "mean_from_the_stack_with_no_layer": 0.121}, "r2SCAN": {"vacuum_step_hafnia_less_silica_eV": -0.599, "slab_gap_eV": 1.481, "highest_filled_state_shares": {"O": 0.94, "Si": 0.0, "Hf": 0.04, "V": 0.01, "Mg": 0.01}, "lowest_empty_state_shares": {"O": 0.26, "Si": 0.02, "Hf": 0.0, "V": 0.71, "Mg": 0.0}, "threshold_shift_V": -0.377, "largest_force_left_eV_per_angstrom": 0.111, "dopants": {"Mg": {"effective_coordination_number": 4.85, "oxygen_bond_angstrom": 2.1, "share_of_its_oxygens_on_Si": 0.09, "share_of_its_oxygens_on_Hf": 0.73}, "V": {"effective_coordination_number": 3.54, "oxygen_bond_angstrom": 1.709, "share_of_its_oxygens_on_Si": 0.35, "share_of_its_oxygens_on_Hf": 0.48}}, "Si_O_Si_bridges": 42, "oxygens_on_one_Si": 12, "O_O_bonds": 0}, "structure_from_the_learned_potentials": {"cell_angstrom": [10.5, 10.5, 30.0], "elements": "O O O O O O Si O Si Si Si O O O O O Si Si Si O O O O O O Si Si Si O O O Si O O O O Si O O O O Si O O O O Si Si O O Si Si O O Si O O O O O Si Si Si Si O O O Si O O O Si O O Hf O O Hf O Hf O O O Hf O Hf O O O O Hf O Hf Hf Hf Hf O O O O O O Hf O O O Hf O Hf O O O O Hf O O Hf Hf O O O Hf O O Hf O Hf O O O Hf Hf O O O Hf Hf O O O O Hf O O O O O O O O O O V Mg Mg O O V O O O O V V V O O V O", "tags": "1011100110110100010100100110001000010111100100001000111100111110010101012111221222212211122121112112112221111211222212122112211221112212211122211111111111111111111111111", "positions_angstrom": [[8.159, 2.73, 9.947], [5.072, 6.774, 6.741], [6.025, 5.547, 9.849], [7.768, 4.59, 11.705], [1.466, 8.227, 12.138], [7.881, 7.636, 6.404], [1.552, 8.604, 6.746], [4.445, 7.282, 10.167], [4.372, 5.625, 9.974], [4.148, 9.952, 6.578], [6.934, 0.632, 11.971], [0.118, 5.881, 12.764], [2.979, 3.093, 6.648], [3.725, 2.459, 12.494], [3.766, 5.393, 8.47], [9.77, 1.144, 8.835], [4.413, 2.364, 6.879], [5.51, 6.966, 16.488], [8.202, 1.289, 9.239], [3.824, 4.783, 11.26], [1.189, 4.68, 8.23], [5.832, 3.13, 6.571], [0.457, 3.666, 14.399], [2.469, 7.542, 7.61], [9.342, 5.638, 5.682], [0.448, 7.063, 11.683], [3.884, 0.904, 12.079], [9.357, 4.074, 6.129], [6.7, 7.83, 8.595], [0.802, 9.751, 7.61], [1.028, 6.503, 10.26], [0.252, 5.694, 9.091], [4.373, 0.968, 6.031], [9.897, 6.681, 8.09], [2.63, 5.498, 6.148], [6.805, 7.757, 11.289], [3.447, 0.871, 9.032], [5.387, 0.375, 12.424], [0.755, 10.144, 10.438], [5.65, 4.141, 13.179], [9.533, 7.881, 11.426], [7.42, 2.819, 6.851], [1.883, 1.278, 8.849], [3.206, 4.634, 13.938], [0.444, 3.66, 6.041], [4.423, 2.023, 8.468], [1.805, 4.212, 6.773], [0.62, 0.262, 8.849], [0.509, 7.341, 17.334], [3.784, 10.035, 8.171], [9.432, 7.019, 6.55], [6.34, 7.835, 7.018], [2.582, 0.073, 12.56], [9.622, 4.898, 9.881], [6.09, 7.197, 9.962], [4.103, 3.421, 16.094], [8.34, 2.939, 5.443], [7.462, 1.465, 7.784], [10.375, 10.231, 18.168], [3.874, 0.646, 10.512], [4.085, 4.027, 12.717], [8.881, 3.85, 10.787], [3.382, 4.794, 15.58], [3.541, 6.37, 7.196], [8.438, 3.956, 7.527], [7.378, 0.41, 10.359], [2.795, 9.296, 5.873], [7.173, 3.7, 12.94], [5.598, 9.187, 6.453], [0.115, 10.236, 13.194], [0.24, 7.899, 6.007], [1.216, 9.841, 12.015], [7.79, 3.087, 22.539], [8.611, 1.283, 16.79], [1.351, 1.274, 17.836], [5.002, 9.94, 19.433], [7.79, 10.088, 22.539], [3.952, 1.333, 23.036], [9.42, 1.348, 20.988], [1.286, 6.582, 24.131], [7.834, 1.335, 24.496], [10.318, 6.584, 22.737], [10.317, 3.084, 22.739], [4.713, 9.581, 17.419], [2.581, 4.833, 24.507], [1.287, 3.082, 24.132], [10.327, 6.16, 19.624], [2.061, 4.984, 16.484], [9.269, 8.384, 20.972], [7.834, 4.834, 24.494], [6.541, 3.082, 24.126], [5.195, 7.161, 18.136], [9.204, 4.833, 23.023], [3.243, 3.172, 20.151], [6.934, 3.326, 20.454], [6.716, 10.05, 20.556], [0.14, 1.332, 24.552], [9.0, 4.586, 20.984], [1.344, 8.777, 20.043], [5.394, 1.332, 24.557], [1.172, 8.632, 14.995], [3.02, 8.204, 16.999], [1.287, 10.082, 24.132], [0.14, 4.834, 24.553], [2.54, 6.586, 22.55], [6.57, 7.964, 20.605], [10.152, 3.044, 20.149], [2.918, 2.461, 18.286], [8.83, 7.04, 16.676], [10.316, 10.082, 22.74], [7.018, 6.466, 16.211], [3.704, 1.37, 20.964], [5.065, 10.082, 22.744], [6.54, 6.581, 24.125], [2.581, 1.336, 24.508], [5.393, 8.331, 24.557], [5.075, 6.716, 20.098], [9.204, 1.333, 23.024], [8.324, 3.019, 19.146], [2.539, 3.087, 22.548], [7.791, 6.586, 22.538], [8.401, 6.626, 20.246], [4.026, 4.958, 20.871], [2.582, 8.335, 24.505], [3.953, 8.332, 23.034], [3.825, 8.233, 20.943], [0.809, 5.204, 18.055], [5.394, 4.832, 24.556], [7.833, 8.334, 24.493], [4.836, 1.002, 16.936], [3.054, 10.066, 20.318], [10.156, 10.088, 20.152], [0.139, 8.331, 24.554], [5.065, 3.082, 22.744], [1.425, 4.131, 19.976], [6.541, 10.081, 24.126], [9.204, 8.332, 23.023], [8.204, 7.47, 13.73], [8.237, 10.248, 19.314], [5.307, 8.452, 15.901], [5.065, 6.582, 22.742], [3.952, 4.832, 23.035], [2.539, 10.088, 22.549], [1.204, 1.105, 19.954], [9.241, 9.164, 16.0], [0.145, 2.988, 18.088], [8.301, 7.463, 18.43], [4.458, 5.957, 15.824], [8.301, 4.018, 14.099], [6.453, 1.457, 20.878], [2.372, 6.633, 18.957], [6.884, 9.843, 17.31], [0.211, 9.866, 14.986], [8.625, 3.292, 17.201], [1.383, 6.766, 20.778], [6.654, 5.404, 20.138], [7.801, 9.979, 12.724], [1.834, 8.083, 18.134], [9.974, 3.272, 11.907], [2.686, 10.106, 18.294], [6.557, 3.092, 16.967], [0.986, 0.622, 15.893], [5.026, 2.659, 17.365], [8.49, 10.272, 17.387], [8.1, 8.273, 12.359], [9.513, 5.167, 17.013], [5.175, 3.185, 19.167], [9.97, 4.289, 13.358], [7.272, 2.118, 12.532]]}, "structure_after_r2SCAN": {"cell_angstrom": [10.5, 10.5, 30.0], "elements": "O O O O O O Si O Si Si Si O O O O O Si Si Si O O O O O O Si Si Si O O O Si O O O O Si O O O O Si O O O O Si Si O O Si Si O O Si O O O O O Si Si Si Si O O O Si O O O Si O O Hf O O Hf O Hf O O O Hf O Hf O O O O Hf O Hf Hf Hf Hf O O O O O O Hf O O O Hf O Hf O O O O Hf O O Hf Hf O O O Hf O O Hf O Hf O O O Hf Hf O O O Hf Hf O O O O Hf O O O O O O O O O O V Mg Mg O O V O O O O V V V O O V O", "tags": "1011100110110100010100100110001000010111100100001000111100111110010101012111221222212211122121112112112221111211222212122112211221112212211122211111111111111111111111111", "positions_angstrom": [[8.158, 2.728, 9.949], [5.072, 6.774, 6.741], [6.179, 5.442, 9.65], [7.841, 4.506, 11.788], [1.561, 8.168, 12.072], [7.881, 7.636, 6.404], [1.552, 8.604, 6.746], [4.59, 7.096, 10.26], [4.534, 5.475, 9.888], [4.148, 9.952, 6.578], [7.005, 0.517, 11.957], [0.227, 5.817, 12.726], [2.979, 3.093, 6.648], [3.815, 2.31, 12.538], [3.766, 5.393, 8.47], [9.77, 1.144, 8.835], [4.413, 2.364, 6.879], [5.556, 7.166, 15.896], [8.202, 1.289, 9.239], [4.081, 4.439, 11.022], [1.189, 4.68, 8.23], [5.832, 3.13, 6.571], [0.652, 3.538, 14.23], [2.469, 7.542, 7.61], [9.342, 5.638, 5.682], [0.558, 6.993, 11.654], [3.968, 0.782, 12.065], [9.357, 4.074, 6.129], [6.7, 7.83, 8.595], [0.802, 9.751, 7.61], [1.112, 6.434, 10.23], [0.252, 5.694, 9.091], [4.373, 0.968, 6.031], [9.897, 6.681, 8.09], [2.63, 5.498, 6.148], [6.976, 7.534, 11.271], [3.447, 0.871, 9.032], [5.467, 0.226, 12.375], [0.848, 10.028, 10.319], [5.733, 3.979, 13.16], [9.645, 7.815, 11.342], [7.42, 2.819, 6.851], [1.883, 1.278, 8.849], [3.21, 4.741, 13.468], [0.444, 3.66, 6.041], [4.423, 2.023, 8.468], [1.805, 4.212, 6.773], [0.62, 0.262, 8.849], [0.536, 7.557, 16.73], [3.784, 10.035, 8.171], [9.432, 7.019, 6.55], [6.34, 7.835, 7.018], [2.665, -0.06, 12.487], [9.592, 4.934, 9.881], [6.208, 7.068, 9.936], [4.15, 3.728, 15.611], [8.34, 2.939, 5.443], [7.462, 1.465, 7.784], [10.42, 10.446, 17.519], [3.941, 0.636, 10.486], [4.213, 3.875, 12.562], [8.913, 3.837, 10.782], [3.403, 5.061, 15.073], [3.541, 6.37, 7.196], [8.438, 3.956, 7.527], [7.425, 0.364, 10.34], [2.795, 9.296, 5.873], [7.266, 3.547, 12.989], [5.598, 9.187, 6.453], [0.092, 10.313, 12.832], [0.24, 7.899, 6.007], [1.305, 9.77, 11.883], [7.842, 3.307, 21.861], [8.718, 1.459, 16.104], [1.418, 1.506, 17.224], [5.039, 10.18, 18.769], [7.841, 10.308, 21.862], [4.003, 1.553, 22.358], [9.455, 1.563, 20.311], [1.338, 6.802, 23.453], [7.885, 1.555, 23.818], [10.37, 6.804, 22.059], [10.369, 3.304, 22.061], [4.75, 9.791, 16.762], [2.632, 5.053, 23.829], [1.338, 3.302, 23.454], [10.365, 6.393, 18.992], [2.067, 5.278, 15.902], [9.313, 8.599, 20.299], [7.885, 5.055, 23.816], [6.592, 3.302, 23.448], [5.218, 7.403, 17.515], [9.255, 5.053, 22.346], [3.289, 3.395, 19.526], [6.999, 3.553, 19.774], [6.739, 10.28, 19.911], [0.192, 1.553, 23.874], [9.029, 4.789, 20.3], [1.388, 8.99, 19.391], [5.445, 1.552, 23.879], [1.215, 8.851, 14.629], [3.077, 8.379, 16.36], [1.338, 10.302, 23.454], [0.191, 5.054, 23.875], [2.591, 6.806, 21.872], [6.603, 8.191, 19.954], [10.174, 3.251, 19.482], [2.979, 2.671, 17.676], [8.836, 7.194, 16.006], [10.368, 10.302, 22.062], [7.011, 6.512, 15.695], [3.759, 1.585, 20.296], [5.116, 10.303, 22.066], [6.592, 6.802, 23.447], [2.632, 1.556, 23.83], [5.445, 8.552, 23.879], [5.114, 6.932, 19.466], [9.255, 1.553, 22.346], [8.367, 3.239, 18.443], [2.59, 3.307, 21.871], [7.842, 6.807, 21.861], [8.427, 6.857, 19.566], [4.076, 5.175, 20.208], [2.633, 8.555, 23.828], [4.004, 8.552, 22.356], [3.869, 8.458, 20.274], [0.832, 5.416, 17.461], [5.445, 5.052, 23.879], [7.884, 8.554, 23.816], [4.741, 1.194, 16.221], [3.1, 10.291, 19.652], [10.2, 10.291, 19.492], [0.191, 8.552, 23.876], [5.116, 3.303, 22.066], [1.461, 4.329, 19.337], [6.592, 10.302, 23.448], [9.256, 8.553, 22.346], [8.491, 7.344, 13.677], [8.273, 10.462, 18.674], [5.438, 8.649, 15.271], [5.116, 6.802, 22.064], [4.003, 5.052, 22.358], [2.59, 10.309, 21.872], [1.249, 1.299, 19.319], [9.229, 9.34, 15.458], [0.207, 3.209, 17.434], [8.321, 7.687, 17.766], [4.456, 6.246, 15.178], [8.442, 3.822, 14.125], [6.504, 1.687, 20.207], [2.42, 6.833, 18.344], [6.878, 10.133, 16.683], [0.234, 10.074, 14.62], [8.642, 3.484, 16.451], [1.414, 7.015, 20.133], [6.688, 5.625, 19.458], [7.877, 9.825, 12.652], [1.886, 8.277, 17.496], [10.064, 3.247, 11.831], [2.708, 10.292, 17.636], [6.584, 3.154, 16.32], [1.104, 0.896, 15.298], [5.048, 2.815, 16.77], [8.503, 10.489, 16.783], [8.24, 8.151, 12.301], [9.59, 5.365, 16.319], [5.228, 3.395, 18.525], [10.093, 4.213, 13.314], [7.381, 1.976, 12.547]]}, "run_times": ["melt and quench of 2 cells with the learned potential PET-MAD, 64 runs (169 atoms): 4,422 to 5,879 s each on 4 vCPUs (AMD EPYC).", "r²SCAN relaxation, 128 runs (169 atoms): 109 to 1,428 s each on 16 vCPUs (AMD EPYC, Intel Xeon).", "HSE06 single point, 4 runs (169 atoms): 686 to 1,022 s each on 16 vCPUs (AMD EPYC)."]}